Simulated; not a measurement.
{"formula": "Sr2Nb2O7", "space_group": "Cmc2_1", "property": "core-level shift in X-ray photoemission", "of": {"line": "Nb 3d", "reference": "niobium, in space group 229"}, "method": {"name": "r²SCAN without spin–orbit coupling, with a core electron taken out of one atom in a supercell of 132 atoms, and the valence electrons relaxed (ΔSCF). Our own script subtracts the reference crystal's result", "program": "VASP 6.6.1, with our DFT code and pydefect 0.10.1 for a charged supercell's images", "known_error": "In our tests on 16 lines of oxides with a gap, 11 shifts were 0.4 to 1.5 eV above the measured ones, by 1.1 on average, and the others, which were Ti's and those of the narrow-gap Bi₂O₂Se, were up to 0.8 below them."}, "notes": ["The hole leaves the supercell charged. The screening part includes a correction of +0.38 eV for its periodic images, with the electrons' permittivity of 4.1 to 4.6 that our DFT code gives in r²SCAN.", "Counted from the valence band's top, as the known error's measurements of such crystals are too, a shift tells as much of that top as of the atom's charge. Counted from the Fermi level, as most spectra are, the line would lie higher by up to that top's real distance from the conduction band. The top is r²SCAN's, whose error differs between kinds of state, so a small shift between two crystals with unlike tops may be the functional's.", "The sites of Nb are numbered as the structure lists them, and a value without a site is the mean over its atoms.", "A positive shift is a higher binding energy than the reference's. The initial-state part is from the level's depth in the ground state, and the screening part is positive where the hole is screened less well than in the reference. Satellites, vibrations and surfaces are left out.", "The level's depth is from the crystal's own cell, and the screening part from two runs of the supercell with the same settings, with the hole and without. There the hole's atom is a species of its own, and the others may have softer PAW files.", "The reference was calculated at its measured structure.", "The remaining notes are on the crystal's structure and ground state.", "In a wide-gap oxide of Ti, V, Nb, Ta, Mo or W, the gap in r²SCAN is typically 0 to 15% below the measured edge of absorption, by our tests."], "values": {"binding_energy_from_the_valence_band_top_eV": 204.64, "binding_energy_shift_eV": 2.34, "initial_state_part_eV": 0.43, "screening_part_eV": 1.91, "binding_energy_from_the_valence_band_top_by_site_eV": {"Nb1": 204.6, "Nb2": 204.69}, "binding_energy_shift_by_site_eV": {"Nb1": 2.3, "Nb2": 2.39}, "initial_state_part_by_site_eV": {"Nb1": 0.32, "Nb2": 0.54}, "screening_part_by_site_eV": {"Nb1": 1.98, "Nb2": 1.85}, "counted_from": "the valence band's top", "reference_counted_from": "the Fermi level"}, "structure": {"cell": {"a": 3.961, "b": 26.88, "c": 5.736}, "sites": [["Sr", "4a", 0, 0.0515, 0], ["Sr", "4a", 0, 0.2078, 0.4339], ["Nb", "4a", 0, 0.3383, 0.4677], ["Nb", "4a", 0, 0.4419, 0.9989], ["O", "4a", 0, 0.0486, 0.5265], ["O", "4a", 0, 0.1508, 0.0029], ["O", "4a", 0, 0.2855, 0.6798], ["O", "4a", 0, 0.3001, 0.2056], ["O", "4a", 0, 0.3895, 0.7947], ["O", "4a", 0, 0.4073, 0.3027], ["O", "4a", 0, 0.4924, 0.752]], "relaxed_in": "r²SCAN", "starting_structure": "a measured one from the Crystallography Open Database"}, "ground_state": {"method": "r²SCAN", "program": "our DFT code", "energy_above_hull_meV_per_atom": 0, "magnetic_order": "none"}, "run_times": {"this_property": ["Our DFT code, r²SCAN DFPT permittivity and Born charges with their ground state (22 atoms, 40 k-points, 120-point k-mesh for the field's response in a reduced basis): 2.7 min on 16 vCPUs (AMD EPYC).", "pydefect, image-charge correction: 1 s on 4 vCPUs (Intel Xeon).", "Its runs, timed or not, include those on its reference."]}}